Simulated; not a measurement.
{"formula": "MgB2", "space_group": "P6/mmm", "property": "the elastic constants, and the bulk, shear and Young's moduli", "method": {"name": "small strains, starting from the crystal as relaxed in BLYP", "program": "our DFT code", "run_in": "BLYP", "as_run": ["Our DFT code strained the relaxed crystal, in BLYP."], "in_general": "The cell is strained slightly along each independent direction, its atoms are relaxed, and the elastic constants are read from the stresses, in the ground state's own method and magnetic order. The moduli are Hill's means for a dense polycrystal at 0 K. They say how a perfect crystal gives at first, and nothing of when it yields or breaks. Our DFT code, VASP or ABINIT gives the forces and stresses, and our own scripts fit the constants to them. Outside our DFT code they also relax the atoms, and they correct VASP's stress for its cutoff."}, "notes": ["Our DFT code strained the relaxed crystal, in BLYP."], "structure": {"cell": {"a": 3.083, "c": 3.559}, "sites": [["Mg", "1a", 0, 0, 0], ["B", "2d", "1/3", "2/3", 0.5]], "relaxed_in": "BLYP", "starting_structure": "a measured one from the Crystallography Open Database"}, "values": {"bulk_modulus_in_GPa": 142, "shear_modulus_in_GPa": 109, "Young's_modulus_in_GPa": 260}, "notes_on_the_results": {"notes": ["Elastic constants in GPa (atoms relaxed under strains of about 2%, x along a and y in the plane of a and b): C₁₁ = 411, C₁₂ = 55.3, C₁₃ = 28.1, C₃₃ = 264, C₄₄ = 57.4.", "A polycrystal, by Hill's mean: bulk modulus 142 GPa, shear modulus 109 GPa, Young's modulus 260 GPa, Poisson's ratio 0.19."]}, "run_times": {"this_calculation": ["Our DFT code, BLYP relaxation in a fixed cell for the elastic constants, 2 runs (3 atoms, 12,096 k-points, 1 step): 3 s each on 4 vCPUs (Intel Xeon).", "Our DFT code, BLYP relaxation in a fixed cell for the elastic constants, 2 runs (3 atoms, 12,096 k-points, 4 steps): 14 s each on 16 vCPUs (AMD EPYC).", "Together these used 7.9 vCPU-minutes."]}}